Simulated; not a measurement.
{"formula": "Fe5Al8", "space_group": "I-43m", "property": "dilute substitutional solute", "of": {"solute": "Se"}, "method": {"name": "r²SCAN supercell, relaxed in a fixed cell and corrected for its strain", "program": "dft", "known_error": "In pure non-magnetic metals, plain r²SCAN missed 22 measured heats of solution by 0.13 eV on average and up to 0.5, 32 changes of volume by 0.6 Å³ and up to 3.8, with transition metals' the worst, and 18 bindings with a vacancy by 0.07 eV and up to 0.2, and all three heats at saturation were 0.3 to 0.7 eV too high; no compound was checked; no magnet was checked in this functional."}, "notes": ["One atom of Se took the place of one of Al or Fe in an antiferromagnetic supercell of 104 atoms that repeats every 12.5 Å, and the atoms were relaxed in the fixed cell. Each of four unlike sites was calculated.", "An element's sites are numbered in the order in which the structure lists them.", "The remaining notes are on the crystal's structure and ground state.", "r²SCAN puts the magnetic metals Cr, Fe and Co too low in energy beside many of their compounds, so one that has been made can seem unstable, most of all where that element is among its competing phases.", "r²SCAN can give a metal moments that are too large, or that the real one lacks, and can choose the wrong order."], "structure": {"cell": {"a": 8.81}, "sites": [["Fe", "8c", 0.1688, 0.1688, 0.1688], ["Fe", "12e", 0.3593, 0, 0], ["Al", "8c", 0.3944, 0.3944, 0.3944], ["Al", "24g", 0.1893, 0.1893, 0.4621]], "relaxed_in": "r²SCAN", "starting_structure": "a calculated one from the Materials Project"}, "values": {"replaces": "Al", "site": ["Al", "24g", 0.1893, 0.1893, 0.4621], "heat_of_solution_from_its_element_eV": 1.65, "chemical_potential_of_the_replaced_atom_for_that_heat_from_its_element_eV": -0.25, "heat_of_solution_at_saturation_eV": 3.16, "change_of_volume_Å3_per_solute_atom": 7.2}, "ground_state": {"method": "r²SCAN", "program": "dft", "energy_above_hull_meV_per_atom": 44, "magnetic_order": "antiferromagnetic"}, "notes_on_the_results": {"notes": ["Its heat of solution on Al2 is 1.65 eV, counted from trigonal Se (space group P3_121). By these energies the host lies above a mixture of other phases, and so can't grow in equilibrium. The conditions that those would set stand in for its growth, with a chemical potential, counted from the element at 0 K, of −0.25 eV for Al. The heat would be 1.74 eV on Al1, 2.24 eV on Fe2 and 3.19 eV on Fe1. At saturation the heat on Al2 is 3.16 eV, with chemical potentials, counted from the elements at 0 K, of −1.51 eV for Se and −0.25 eV for Al, in equilibrium with solid FeAl₂ (structure by analogy), solid Fe₃Al₄ (structure by analogy) and solid Al₂Se₃ from the Materials Project. That heat depends on how stable solid FeAl₂ and solid Fe₃Al₄ really are, for which only a predicted structure was used. The higher the heat at saturation, the less dissolves. The host lies 44 meV per atom above its competing phases of other formulas, and is taken as level with them for the chemical potentials, which is a convention: setting them by the host and some of those phases could move a heat by many times that much.", "With the Se on Al2, relaxing moves the nearest atoms: 6 Fe by 0.06 Å outwards on average; 5 Al by 0.03 Å outwards on average. The Se ends 0.08 Å off the site, and as nearest neighbours has 6 Fe at 2.52 to 2.89 Å and 5 Al at 2.64 to 2.68 Å. By the cell's stress and the host's bulk modulus, each atom of Se would swell the crystal by 7.2 Å³, or 55% of a mean atom's volume. For the fixed cell's strain, 0.01 eV has been taken off its energy there. The Se has next to no moment.", "On Al1 the Se would change the volume by +4.7 Å³, and has 6 Fe at 2.54 to 2.67 Å and 6 Al at 2.61 to 2.70 Å. On Fe2 it would change the volume by +13.2 Å³, ends 0.55 Å off the site, and has 8 Al at 2.39 to 2.85 Å and 2 Fe at 2.40 to 2.57 Å. On Fe1 it would change the volume by +14.6 Å³, and has 9 Al at 2.43 to 3.01 Å and 3 Fe at 2.59 to 3.18 Å.", "No site between the atoms was calculated. Each cell was relaxed again after the Se had been pushed 0.3 Å off its place, so that no symmetry could hold it. That lowered the cell's energy by 0.09 eV for the lone Se on Fe2 and 0.02 eV for the lone Se on Fe1, and the results above are for those forms. A lower form may still have been missed. Zero-point motion and the entropy of vibrations are left out."]}, "run_times": {"this_property": ["Choice of a supercell: 2 s on 16 vCPUs (AMD EPYC).", "r²SCAN single point (52 atoms, 250 k-points, spin-polarised): 65 s on 16 vCPUs (AMD EPYC).", "r²SCAN single point, 6 runs (spin-polarised): from 41 s (52 atoms, 250 k-points) to 9.5 min (104 atoms, 5×5×5 k-mesh) on 16 vCPUs (AMD EPYC), summing to 25 min.", "r²SCAN single point, 2 runs (104 atoms, 5×5×5 k-mesh, spin-polarised): 7.7 to 8.1 min each on 32 vCPUs (AMD EPYC).", "r²SCAN relaxation in a fixed cell, 14 runs (104 atoms, 16 k-points, spin-polarised): from 69 s (4 steps) to 6.6 min (9 steps) on 16 vCPUs (AMD EPYC), summing to 40 min.", "Together these used 26 vCPU-hours.", "Its runs, timed or not, include those on the perfect crystal, but not any shared ones behind its elements' energies and its competing phases."]}}